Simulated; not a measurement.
{"series": "recombinative desorption, as the face changes (reaction: Cl* + H* → HCl(g); crystal: Si; cover of the other sites: H)", "what_changes": "the face", "about": "These values are gathered from the members' own records, and the series may have further members that aren't given here. A pair of members is compared in the methods that have both. The methods disagree on it if two put it in opposite orders, each by more than any stated margin, and it's otherwise too close to tell if one is within that margin. Signs are counted likewise. A percentage is null where the mean size is within the margin. Agreement between methods doesn't show that they're right.", "quantities": [{"quantity": "the barrier from the lowest earlier minimum on the surface to the saddle, in eV", "methods_and_checks": [{"for": ["(001)-2×1 in a cell of four dimers, at the two atoms of one dimer (Si–Cl and Si–H)", "(001)-2×1, at the two atoms of one dimer (Si–Cl and Si–H)", "(110), at two bonded surface atoms (Si–Cl and Si–H)"], "about": "Plane-wave PAW DFT on slabs in the DFT code, with no zero-point terms. A learned potential proposed the structures, r²SCAN+rVV10 converged them, and any other method is a single point on those. This sort of step missed our check against measurements. Against 6 measured barriers to the desorption of H₂ from Si, Ge and diamond, and of HCl and HBr from Ge, with zero-point terms added and the lowest of our mechanisms for each, r²SCAN+rVV10 was off by 0.33 eV on average (15% of their mean size), and too high in 4. On the same structures the error was 0.34 eV (15%) in HSE06-D3(BJ), 0.43 eV (19%) in rev-vdW-DF2, 0.49 eV (21%) in RPBE. Of 8 differences over 0.3 eV between those cases, r²SCAN+rVV10 had the right sign in 8, and was off by 0.63 eV (39%) on average. Most of the references rest on desorption peaks with an assumed prefactor, and are uncertain by about 15%. The largest misses, on diamond, are each for one mechanism. RPBE has no dispersion term, so can put a state that dispersion binds, as it does a large adsorbed molecule, far too high. The methods' agreement is therefore also counted without it. A value “on a cluster” is a hybrid's on the slab, corrected to the named method on a cluster that is cut from it, and so isn't independent of that hybrid's."}, {"for": ["(001)-2×1 with rebonded SB steps, at two neighbouring rebonded atoms at a step's foot (Si–Cl and Si–H)", "(001)-2×1 with unrebonded SB steps, at two neighbouring atoms of a step's edge (Si–Cl and Si–H)", "(111), at two neighbouring top atoms (Si–Cl and Si–H)"], "about": "Plane-wave PAW DFT on slabs in the DFT code, with no zero-point terms. A learned potential proposed the structures, r²SCAN+rVV10 converged them, and any other method is a single point on those. This sort of step missed our check against measurements. Against 6 measured barriers to the desorption of H₂ from Si, Ge and diamond, and of HCl and HBr from Ge, with zero-point terms added and the lowest of our mechanisms for each, r²SCAN+rVV10 was off by 0.33 eV on average (15% of their mean size), and too high in 4. On the same structures the error was 0.34 eV (15%) in HSE06-D3(BJ), 0.43 eV (19%) in rev-vdW-DF2, 0.49 eV (21%) in RPBE. Of 8 differences over 0.3 eV between those cases, r²SCAN+rVV10 had the right sign in 8, and was off by 0.63 eV (39%) on average. Most of the references rest on desorption peaks with an assumed prefactor, and are uncertain by about 15%. The largest misses, on diamond, are each for one mechanism. RPBE has no dispersion term, so can put a state that dispersion binds, as it does a large adsorbed molecule, far too high. The methods' agreement is therefore also counted without it."}], "members": [{"member": "(001)-2×1 in a cell of four dimers, at the two atoms of one dimer (Si–Cl and Si–H)", "note": "The path rises with no saddle."}, {"member": "(001)-2×1 with rebonded SB steps, at two neighbouring rebonded atoms at a step's foot (Si–Cl and Si–H)", "note": "No path was found."}, {"member": "(001)-2×1 with unrebonded SB steps, at two neighbouring atoms of a step's edge (Si–Cl and Si–H)", "note": "No path was found."}, {"member": "(001)-2×1, at the two atoms of one dimer (Si–Cl and Si–H)", "note": "The path rises with no saddle."}, {"member": "(110), at two bonded surface atoms (Si–Cl and Si–H)", "r²SCAN+rVV10": 2.82, "CCSD(T) on a cluster": 2.89, "HSE06-D3(BJ)": 2.74, "rev-vdW-DF2": 2.58, "RPBE": 2.55, "ωB97M-V on a cluster": 2.85}, {"member": "(111), at two neighbouring top atoms (Si–Cl and Si–H)", "note": "Its own record lists a doubt. Its saddle is very loose, or another motion's.", "r²SCAN+rVV10": 3.16, "HSE06-D3(BJ)": 3.1, "rev-vdW-DF2": 2.89, "RPBE": 2.9}], "agreement": {"margin": 0.03, "all methods but CCSD(T) on a cluster and RPBE and ωB97M-V on a cluster": {"on_each_member's_sign": {"agree": 2, "disagree": 0}, "on_each_pair's_order": {"agree": 1, "disagree": 0}}, "all methods": {"on_each_member's_sign": {"agree": 2, "disagree": 0}, "on_each_pair's_order": {"agree": 1, "disagree": 0}}, "HSE06-D3(BJ) against r²SCAN+rVV10": {"on_each_member's_sign": {"agree": 2, "disagree": 0}, "on_each_pair's_order": {"agree": 1, "disagree": 0}, "mean_difference": -0.07, "mean_absolute_difference_as_percent_of_the_mean_size": 2.3, "mean_absolute_difference_in_changes_between_members_as_percent_of_their_mean_size": 5.9}, "rev-vdW-DF2 against r²SCAN+rVV10": {"on_each_member's_sign": {"agree": 2, "disagree": 0}, "on_each_pair's_order": {"agree": 1, "disagree": 0}, "mean_difference": -0.255, "mean_absolute_difference_as_percent_of_the_mean_size": 8.5, "mean_absolute_difference_in_changes_between_members_as_percent_of_their_mean_size": 8.8}, "RPBE against r²SCAN+rVV10": {"on_each_member's_sign": {"agree": 2, "disagree": 0}, "on_each_pair's_order": {"agree": 1, "disagree": 0}, "mean_difference": -0.265, "mean_absolute_difference_as_percent_of_the_mean_size": 8.9, "mean_absolute_difference_in_changes_between_members_as_percent_of_their_mean_size": 2.9}}}, {"quantity": "the largest rise on the whole way from the reactants to the products, any desorption included, in eV", "methods_and_checks": [{"for": ["(001)-2×1 in a cell of four dimers, at the two atoms of one dimer (Si–Cl and Si–H)", "(001)-2×1, at the two atoms of one dimer (Si–Cl and Si–H)", "(110), at two bonded surface atoms (Si–Cl and Si–H)"], "about": "Plane-wave PAW DFT on slabs in the DFT code, with no zero-point terms. A learned potential proposed the structures, r²SCAN+rVV10 converged them, and any other method is a single point on those. This sort of step missed our check against measurements. Against 6 measured barriers to the desorption of H₂ from Si, Ge and diamond, and of HCl and HBr from Ge, with zero-point terms added and the lowest of our mechanisms for each, r²SCAN+rVV10 was off by 0.33 eV on average (15% of their mean size), and too high in 4. On the same structures the error was 0.34 eV (15%) in HSE06-D3(BJ), 0.43 eV (19%) in rev-vdW-DF2, 0.49 eV (21%) in RPBE. Of 8 differences over 0.3 eV between those cases, r²SCAN+rVV10 had the right sign in 8, and was off by 0.63 eV (39%) on average. Most of the references rest on desorption peaks with an assumed prefactor, and are uncertain by about 15%. The largest misses, on diamond, are each for one mechanism. RPBE has no dispersion term, so can put a state that dispersion binds, as it does a large adsorbed molecule, far too high. The methods' agreement is therefore also counted without it. A value “on a cluster” is a hybrid's on the slab, corrected to the named method on a cluster that is cut from it, and so isn't independent of that hybrid's."}, {"for": ["(001)-2×1 with rebonded SB steps, at two neighbouring rebonded atoms at a step's foot (Si–Cl and Si–H)", "(001)-2×1 with unrebonded SB steps, at two neighbouring atoms of a step's edge (Si–Cl and Si–H)", "(111), at two neighbouring top atoms (Si–Cl and Si–H)"], "about": "Plane-wave PAW DFT on slabs in the DFT code, with no zero-point terms. A learned potential proposed the structures, r²SCAN+rVV10 converged them, and any other method is a single point on those. This sort of step missed our check against measurements. Against 6 measured barriers to the desorption of H₂ from Si, Ge and diamond, and of HCl and HBr from Ge, with zero-point terms added and the lowest of our mechanisms for each, r²SCAN+rVV10 was off by 0.33 eV on average (15% of their mean size), and too high in 4. On the same structures the error was 0.34 eV (15%) in HSE06-D3(BJ), 0.43 eV (19%) in rev-vdW-DF2, 0.49 eV (21%) in RPBE. Of 8 differences over 0.3 eV between those cases, r²SCAN+rVV10 had the right sign in 8, and was off by 0.63 eV (39%) on average. Most of the references rest on desorption peaks with an assumed prefactor, and are uncertain by about 15%. The largest misses, on diamond, are each for one mechanism. RPBE has no dispersion term, so can put a state that dispersion binds, as it does a large adsorbed molecule, far too high. The methods' agreement is therefore also counted without it."}], "members": [{"member": "(001)-2×1 in a cell of four dimers, at the two atoms of one dimer (Si–Cl and Si–H)", "note": "No saddle was found.", "r²SCAN+rVV10": 3.07, "CCSD(T) on a cluster": 2.99, "HSE06-D3(BJ)": 3.02, "rev-vdW-DF2": 2.82, "RPBE": 2.5, "ωB97M-V on a cluster": 3.12}, {"member": "(001)-2×1 with rebonded SB steps, at two neighbouring rebonded atoms at a step's foot (Si–Cl and Si–H)", "note": "No path was found."}, {"member": "(001)-2×1 with unrebonded SB steps, at two neighbouring atoms of a step's edge (Si–Cl and Si–H)", "note": "No path was found."}, {"member": "(001)-2×1, at the two atoms of one dimer (Si–Cl and Si–H)", "note": "No saddle was found.", "r²SCAN+rVV10": 3.07, "CCSD(T) on a cluster": 2.99, "HSE06-D3(BJ)": 3.02, "rev-vdW-DF2": 2.82, "RPBE": 2.5, "ωB97M-V on a cluster": 3.12}, {"member": "(110), at two bonded surface atoms (Si–Cl and Si–H)", "r²SCAN+rVV10": 3.12, "CCSD(T) on a cluster": 3.07, "HSE06-D3(BJ)": 3.06, "rev-vdW-DF2": 2.85, "RPBE": 2.55, "ωB97M-V on a cluster": 3.14}, {"member": "(111), at two neighbouring top atoms (Si–Cl and Si–H)", "note": "Its own record lists a doubt.", "r²SCAN+rVV10": 3.2, "HSE06-D3(BJ)": 3.18, "rev-vdW-DF2": 3.17, "RPBE": 2.9}], "agreement": {"margin": 0.03, "all methods but CCSD(T) on a cluster and RPBE and ωB97M-V on a cluster": {"on_each_member's_sign": {"agree": 4, "disagree": 0}, "on_each_pair's_order": {"agree": 3, "disagree": 0, "too_close_to_tell": 3}}, "all methods": {"on_each_member's_sign": {"agree": 4, "disagree": 0}, "on_each_pair's_order": {"agree": 3, "disagree": 0, "too_close_to_tell": 3}}, "HSE06-D3(BJ) against r²SCAN+rVV10": {"on_each_member's_sign": {"agree": 4, "disagree": 0}, "on_each_pair's_order": {"agree": 5, "disagree": 0, "too_close_to_tell": 1}, "mean_difference": -0.045, "mean_absolute_difference_as_percent_of_the_mean_size": 1.4, "mean_absolute_difference_in_changes_between_members_as_percent_of_their_mean_size": 27.3}, "rev-vdW-DF2 against r²SCAN+rVV10": {"on_each_member's_sign": {"agree": 4, "disagree": 0}, "on_each_pair's_order": {"agree": 3, "disagree": 0, "too_close_to_tell": 3}, "mean_difference": -0.2, "mean_absolute_difference_as_percent_of_the_mean_size": 6.4, "mean_absolute_difference_in_changes_between_members_as_percent_of_their_mean_size": 163.6}, "RPBE against r²SCAN+rVV10": {"on_each_member's_sign": {"agree": 4, "disagree": 0}, "on_each_pair's_order": {"agree": 5, "disagree": 0, "too_close_to_tell": 1}, "mean_difference": -0.503, "mean_absolute_difference_as_percent_of_the_mean_size": 16.1, "mean_absolute_difference_in_changes_between_members_as_percent_of_their_mean_size": 184.1}, "CCSD(T) on a cluster against r²SCAN+rVV10": {"on_each_member's_sign": {"agree": 3, "disagree": 0}, "on_each_pair's_order": {"agree": 2, "disagree": 0, "too_close_to_tell": 1}, "mean_difference": -0.07, "mean_absolute_difference_as_percent_of_the_mean_size": 2.3, "mean_absolute_difference_in_changes_between_members_as_percent_of_their_mean_size": 60.0}, "ωB97M-V on a cluster against r²SCAN+rVV10": {"on_each_member's_sign": {"agree": 3, "disagree": 0}, "on_each_pair's_order": {"agree": 0, "disagree": 0, "too_close_to_tell": 3}, "mean_difference": 0.04, "mean_absolute_difference_as_percent_of_the_mean_size": 1.3, "mean_absolute_difference_in_changes_between_members_as_percent_of_their_mean_size": 60.0}}}, {"quantity": "the reaction energy, in eV", "methods_and_checks": [{"for": ["(001)-2×1 in a cell of four dimers, at the two atoms of one dimer (Si–Cl and Si–H)", "(001)-2×1, at the two atoms of one dimer (Si–Cl and Si–H)", "(110), at two bonded surface atoms (Si–Cl and Si–H)"], "about": "Plane-wave PAW DFT on slabs in the DFT code, with no zero-point terms. A learned potential proposed the structures, r²SCAN+rVV10 converged them, and any other method is a single point on those. This sort of step missed our check against measurements. Against 6 measured barriers to the desorption of H₂ from Si, Ge and diamond, and of HCl and HBr from Ge, with zero-point terms added and the lowest of our mechanisms for each, r²SCAN+rVV10 was off by 0.33 eV on average (15% of their mean size), and too high in 4. On the same structures the error was 0.34 eV (15%) in HSE06-D3(BJ), 0.43 eV (19%) in rev-vdW-DF2, 0.49 eV (21%) in RPBE. Of 8 differences over 0.3 eV between those cases, r²SCAN+rVV10 had the right sign in 8, and was off by 0.63 eV (39%) on average. Most of the references rest on desorption peaks with an assumed prefactor, and are uncertain by about 15%. The largest misses, on diamond, are each for one mechanism. RPBE has no dispersion term, so can put a state that dispersion binds, as it does a large adsorbed molecule, far too high. The methods' agreement is therefore also counted without it. A value “on a cluster” is a hybrid's on the slab, corrected to the named method on a cluster that is cut from it, and so isn't independent of that hybrid's."}, {"for": ["(001)-2×1 with rebonded SB steps, at two neighbouring rebonded atoms at a step's foot (Si–Cl and Si–H)", "(001)-2×1 with unrebonded SB steps, at two neighbouring atoms of a step's edge (Si–Cl and Si–H)", "(111), at two neighbouring top atoms (Si–Cl and Si–H)"], "about": "Plane-wave PAW DFT on slabs in the DFT code, with no zero-point terms. A learned potential proposed the structures, r²SCAN+rVV10 converged them, and any other method is a single point on those. This sort of step missed our check against measurements. Against 6 measured barriers to the desorption of H₂ from Si, Ge and diamond, and of HCl and HBr from Ge, with zero-point terms added and the lowest of our mechanisms for each, r²SCAN+rVV10 was off by 0.33 eV on average (15% of their mean size), and too high in 4. On the same structures the error was 0.34 eV (15%) in HSE06-D3(BJ), 0.43 eV (19%) in rev-vdW-DF2, 0.49 eV (21%) in RPBE. Of 8 differences over 0.3 eV between those cases, r²SCAN+rVV10 had the right sign in 8, and was off by 0.63 eV (39%) on average. Most of the references rest on desorption peaks with an assumed prefactor, and are uncertain by about 15%. The largest misses, on diamond, are each for one mechanism. RPBE has no dispersion term, so can put a state that dispersion binds, as it does a large adsorbed molecule, far too high. The methods' agreement is therefore also counted without it."}], "members": [{"member": "(001)-2×1 in a cell of four dimers, at the two atoms of one dimer (Si–Cl and Si–H)", "r²SCAN+rVV10": 3.07, "CCSD(T) on a cluster": 2.99, "HSE06-D3(BJ)": 3.02, "rev-vdW-DF2": 2.82, "RPBE": 2.5, "ωB97M-V on a cluster": 3.12}, {"member": "(001)-2×1 with rebonded SB steps, at two neighbouring rebonded atoms at a step's foot (Si–Cl and Si–H)", "r²SCAN+rVV10": 3.18, "HSE06-D3(BJ)": 3.17, "rev-vdW-DF2": 3.11, "RPBE": 2.77, "ωB97M-V": 3.53}, {"member": "(001)-2×1 with unrebonded SB steps, at two neighbouring atoms of a step's edge (Si–Cl and Si–H)", "note": "Its own record lists a doubt.", "r²SCAN+rVV10": 3.11, "HSE06-D3(BJ)": 3.12, "rev-vdW-DF2": 3.07, "RPBE": 2.55}, {"member": "(001)-2×1, at the two atoms of one dimer (Si–Cl and Si–H)", "r²SCAN+rVV10": 3.07, "CCSD(T) on a cluster": 2.99, "HSE06-D3(BJ)": 3.02, "rev-vdW-DF2": 2.82, "RPBE": 2.5, "ωB97M-V on a cluster": 3.12}, {"member": "(110), at two bonded surface atoms (Si–Cl and Si–H)", "r²SCAN+rVV10": 3.12, "CCSD(T) on a cluster": 3.07, "HSE06-D3(BJ)": 3.06, "rev-vdW-DF2": 2.85, "RPBE": 2.44, "ωB97M-V on a cluster": 3.14}, {"member": "(111), at two neighbouring top atoms (Si–Cl and Si–H)", "note": "Its own record lists a doubt.", "r²SCAN+rVV10": 3.2, "HSE06-D3(BJ)": 3.18, "rev-vdW-DF2": 3.17, "RPBE": 2.77}], "agreement": {"margin": 0.03, "all methods but CCSD(T) on a cluster and RPBE and ωB97M-V on a cluster": {"on_each_member's_sign": {"agree": 6, "disagree": 0}, "on_each_pair's_order": {"agree": 10, "disagree": 0, "too_close_to_tell": 5}}, "all methods": {"on_each_member's_sign": {"agree": 6, "disagree": 0}, "on_each_pair's_order": {"agree": 10, "disagree": 2, "too_close_to_tell": 3}}, "HSE06-D3(BJ) against r²SCAN+rVV10": {"on_each_member's_sign": {"agree": 6, "disagree": 0}, "on_each_pair's_order": {"agree": 12, "disagree": 0, "too_close_to_tell": 3}, "mean_difference": -0.03, "mean_absolute_difference_as_percent_of_the_mean_size": 1.1, "mean_absolute_difference_in_changes_between_members_as_percent_of_their_mean_size": 50.5}, "rev-vdW-DF2 against r²SCAN+rVV10": {"on_each_member's_sign": {"agree": 6, "disagree": 0}, "on_each_pair's_order": {"agree": 10, "disagree": 0, "too_close_to_tell": 5}, "mean_difference": -0.152, "mean_absolute_difference_as_percent_of_the_mean_size": 4.9, "mean_absolute_difference_in_changes_between_members_as_percent_of_their_mean_size": 203.0}, "RPBE against r²SCAN+rVV10": {"on_each_member's_sign": {"agree": 6, "disagree": 0}, "on_each_pair's_order": {"agree": 10, "disagree": 2, "too_close_to_tell": 3}, "mean_difference": -0.537, "mean_absolute_difference_as_percent_of_the_mean_size": 17.2, "mean_absolute_difference_in_changes_between_members_as_percent_of_their_mean_size": 179.8}, "CCSD(T) on a cluster against r²SCAN+rVV10": {"on_each_member's_sign": {"agree": 3, "disagree": 0}, "on_each_pair's_order": {"agree": 2, "disagree": 0, "too_close_to_tell": 1}, "mean_difference": -0.07, "mean_absolute_difference_as_percent_of_the_mean_size": 2.3, "mean_absolute_difference_in_changes_between_members_as_percent_of_their_mean_size": 60.0}, "ωB97M-V on a cluster against r²SCAN+rVV10": {"on_each_member's_sign": {"agree": 3, "disagree": 0}, "on_each_pair's_order": {"agree": 0, "disagree": 0, "too_close_to_tell": 3}, "mean_difference": 0.04, "mean_absolute_difference_as_percent_of_the_mean_size": 1.3, "mean_absolute_difference_in_changes_between_members_as_percent_of_their_mean_size": 60.0}}}]}